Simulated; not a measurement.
{"formula": "NaZnP", "space_group": "P4/nmm", "property": "self-trapping of a carrier as a small polaron", "of": {"carrier": "hole"}, "method": {"name": "r²SCAN supercell at one k-point, searched from several distortions in PBEsol, with the carrier's self-interaction avoided by taking its energy from an orbital of the distorted, neutral cell and its forces from a run with a twentieth of it", "program": "VASP 6.6.1, with our DFT code for the permittivities", "known_error": "In 34 cases in oxides and halides, of which only three were free holes, it agreed with measurement on whether a carrier traps itself."}, "notes": ["A starting distortion around a single atom was calculated for P and Zn, and for no other element. The valence-band top is mixed with Zn's 3d levels, which r²SCAN puts too high. That favours a free hole, so a hole that would trap itself may have been missed.", "The remaining notes are on the crystal's structure and ground state.", "A real form can lie above another if it is made at high pressure or temperature. DFT can also misrank two forms, as r²SCAN puts rutile above anatase, and hcp Co above bcc.", "The gap in r²SCAN is typically 20 to 30% too narrow, by our tests."], "caution": "The crystal's structure or ground state is in some doubt; see the notes after the results.", "values": {"trapping_energy_eV": 0.0}, "structure": {"origin_choice": 2, "cell": {"a": 4.03, "c": 6.864}, "sites": [["Na", "2c", 0.25, 0.25, 0.3552], ["Zn", "2a", 0.75, 0.25, 0], ["P", "2c", 0.25, 0.25, 0.7886]], "relaxed_in": "r²SCAN", "starting_structure": "a calculated one from the Materials Project"}, "ground_state": {"method": "r²SCAN", "program": "our DFT code", "energy_above_hull_meV_per_atom": 21, "magnetic_order": "none"}, "notes_on_the_results": {"notes": ["The supercell has 48 atoms, and its images lie 10.6 Å apart. In that cell, at one mean-value k-point, away from Γ, VASP relaxed two starting distortions with PBEsol, in which none bound the hole, and then the likeliest of them with r²SCAN. In r²SCAN, at that k-point, the undistorted cell's highest filled orbital is 73% on P and 27% on Zn, counting only what lies within spheres about the atoms.", "No self-trapped hole was found. From the likeliest starting structure it spread too far to count as localised in both functionals, even when the forces that it exerts on the atoms were artificially increased. So the trapping energy is given as 0. A large polaron, wider than the cell, isn't ruled out.", "The remaining notes are on the crystal's structure and ground state.", "The crystal lies 21 meV per atom above another structure of this formula, one built by analogy with a form of KZnP, in space group P6_3/mmc."]}, "run_times": {"this_property": ["Our DFT code, r²SCAN single point (6 atoms, 96 k-points): 4 s on 4 vCPUs (AMD EPYC).", "Our DFT code, r²SCAN DFPT Γ-point phonons, permittivity and Born charges with their ground state (6 atoms, 192 k-points, 1,352-point k-mesh for the density and further k-points of its own for the field's response): 36 s on 16 vCPUs (Intel Xeon)."]}}